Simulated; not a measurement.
{"formula": "MnPtCu2", "space_group": "I4/mmm", "property": "relaxed structure and formation energy", "method": {"name": "r²SCAN", "program": "our DFT code", "known_error": "On magnetic metals in our tests, it missed measured formation enthalpies by 0.08 eV per atom and volumes by 2% on average. Its competing phases and elements may have used any of our builds. Put on one zero, their energies agreed within 0.13 meV per atom in nine of ten, but about one magnetic run in fifty ended in another state."}, "notes": ["A learned potential took the relaxation's first steps, and DFT finished it. No distortion of lower symmetry was looked for, except any that an order of spins or orbitals brings, so the crystal may be unstable against one.", "The values with spin–orbit coupling rest on a further run, with no atom moved and the spins started along c. All the others leave it out. In our tests on six compounds, our DFT code and VASP differed by 0.01 eV per atom on average in the coupling's effect on the formation energy.", "The hull is built from a list of measured and predicted phases of these elements, in the same method. Most of those were relaxed by a learned potential and then loosely by DFT, which in a few left the potential's cell as it was.", "In our tests the cohesive energies of 22 transition metals missed by 0.4 eV per atom on average, and a compound carries its elements' errors in proportion.", "The states at the Fermi level are averaged over about 0.1 eV.", "The formation energy is relative to antiferromagnetic δ-Mn (lower in r²SCAN than its usual form), fcc Pt and fcc Cu.", "Our list of phases has no other structure of this formula, so none was compared.", "r²SCAN can give a metal moments that are too large, or that the real one lacks, and can choose the wrong order."], "values": {"formation_energy_eV_per_atom": -0.31, "energy_above_hull_meV_per_atom": 70, "cohesive_energy_eV_per_atom": 4.48, "band_gap_eV": 0.0, "states_at_fermi_level_per_eV_per_atom": 0.33, "unenhanced_sommerfeld_coefficient_mJ_per_K2_per_mol_of_atoms": 0.79, "density_g_per_cm3": 11.83, "volume_Å3_per_atom": 13.23, "magnetic_order": "ferromagnetic", "kind_of_order_is_decided_in_this_method": true, "net_moment_μB_per_formula_unit": 4.35, "formation_energy_with_spin_orbit_eV_per_atom": -0.297, "band_gap_with_spin_orbit_eV": 0.0, "states_at_fermi_level_with_spin_orbit_per_eV_per_atom": 0.35, "dimensions_of_bonding": 3, "is_polar": false, "nearest_neighbours_Å": {"Cu–Cu": 2.64, "Mn–Pt": 2.64}, "neighbours": {"Mn": "4 Pt at 2.64 Å and 8 Cu at 2.66 Å [cuboctahedron]", "Pt": "4 Mn at 2.64 Å and 8 Cu at 2.66 Å [cuboctahedron]", "Cu": "4 Cu at 2.64 Å, 4 Mn at 2.66 Å and 4 Pt at 2.66 Å [cuboctahedron]"}, "shortest_distances_of_other_pairs_Å": {"Mn–Mn": 3.74, "Pt–Pt": 3.74}, "lowest_mixture_of_other_formulas": [{"formula": "MnPt", "space_group": "P4/mmm", "share_of_atoms": 0.5, "formation_energy_eV_per_atom": -0.76, "structure_is_from": "the Materials Project"}, {"formula": "Cu", "share_of_atoms": 0.5}], "energy_above_that_mixture_meV_per_atom": 70}, "structure": {"cell": {"a": 3.738, "c": 7.576}, "sites": [["Mn", "2a", 0, 0, 0], ["Pt", "2b", 0, 0, 0.5], ["Cu", "4d", 0, 0.5, 0.25]], "relaxed_in": "r²SCAN", "before_relaxation": {"source": "a calculated one from the Alexandria database", "space_group": "I4/mmm", "cell": {"a": 3.764, "c": 7.621}, "sites": [["Mn", "2a", 0, 0, 0], ["Pt", "2b", 0, 0, 0.5], ["Cu", "4d", 0, 0.5, 0.25]]}}, "run_times": {"relaxation_and_ground_state": ["The learned potential PET-OMat, first guess at the structure, which DFT may not use (4 atoms): 6 s on 4 vCPUs (AMD EPYC).", "Our DFT code, r²SCAN single point, 7 runs (spin-polarised): from 6 s to 20 s (both of those: 8 atoms, 300 k-points, light settings) on 4 vCPUs, summing to 70 s.", "Our DFT code, r²SCAN single point, 5 runs (spin-polarised): from 11 s (16 atoms, 256 k-points, light settings) to 80 s (16 atoms, 432 k-points) on 16 vCPUs, summing to 3.1 min.", "Our DFT code, r²SCAN relaxation (4 atoms, 800 k-points, spin-polarised, 5 steps): 18 s on 4 vCPUs (Intel Xeon).", "Our DFT code, r²SCAN relaxation, 4 runs (spin-polarised): from 19 s (4 atoms, 3,888 k-points, 4 steps) to 2.0 min (16 atoms, 432 k-points, 4 steps) on 16 vCPUs, summing to 3.5 min.", "Our DFT code, r²SCAN single point with band energies (4 atoms, 3,888 k-points, bands at 336 k-points, spin-polarised): 9 s on 16 vCPUs (AMD EPYC).", "Our DFT code, r²SCAN single point with density of states (4 atoms, 15×15×15 k-mesh, spin-polarised): 14 s on 16 vCPUs (Intel Xeon).", "Our DFT code, r²SCAN+SOC single point with density of states (4 atoms, 15×15×15 k-mesh): 31 s on 16 vCPUs (Intel Xeon).", "Together these used 2.1 vCPU-hours."]}}